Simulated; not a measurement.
{"subject": "A step of wet etching: the In–O bond of In(OH)₂(H₂O)–OIn(OH)₂(H₂O), attacked in water by water, helped by NH₃, with 3 further water molecules", "context": "The cluster is a free molecule that stands for one site of In₂O₃, with no lattice to hold it. A metal starts with at most four neighbours here, fewer than it has in many solids, and so may react far more easily than its film. Its levels include its uptake of water, which is taken to be fast, so they aren't like for like with a nonmetal's. It can take up only the case's own few waters, which it shares with any second metal, so it may still have too few. The etchant is met in ammonia and the SC-1 clean. Clusters and etchants are crossed systematically, so this needn't be a workable etch, and one step's rate isn't a film's etch rate.", "cluster_smiles": "[OH][In]([OH])(<-[OH2])[O:2][In:1]([OH])([OH])<-[OH2]", "etchant_smiles": "[OH2:3].N", "numbered_atoms": "1 is the centre, 2 leaves it, and 3 or an atom like it attacks. Protons on N, O, S and halogens are free to move, so the names are of the starting forms.", "total_charge": 0, "method": {"search": "A learned potential (OrbMol-v2), with a correction for the solvent that we fitted to DFT, searched at random for the complexes, intermediates and saddles, with protons passing directly or by way of the other molecules. It kept only paths on which the named etchant breaks the named bond, though a water may bind the centre too, and which leave the cluster's other bonds whole. So an attack by another of the molecules, on another bond or on a capping group may be faster. It also left out structures with a further bridge to a metal, which can be much lower. Most of that search ran on a quicker network that we taught to copy the potential, which then refined the lowest. A second search tried more of the waters on each metal, and other ways of sharing them and their protons, at the minima and saddles of the likelier paths, and a third did so again at those that then seemed to decide the barrier. DFT converged those that seemed clearly lower, and ωB97M-V chose among them. B3LYP-D4 binds each of a metal's ligands about 10 kJ/mol more weakly than ωB97M-V. That, and its liking for H₃O⁺, were then allowed for in choosing those forms, the paths and the side wells. All structures are closed shells, so no path by way of radicals, or of the solid's own electrons and holes, was searched.", "structures_and_vibrations": "B3LYP-D4 in PySCF, in a C-PCM continuum of water with SMD's radii (but at least 2 Å for metals), then converged the lowest candidates, followed each saddle downhill to both its ends by relaxations in short steps, and gave the vibrations, by differences of its forces. Its basis is def2-SVP on H to F, and def2-TZVP on heavier atoms without the main groups' f functions, with diffuse functions on N, chalcogens and halogens. Every structure, vibration and energy here is from DFT or beyond. ", "energies": "Final energies are single points by PySCF, in the def2-TZVPD basis with density fitting, in SMD's continuum of water at 25 °C, with SMD18's radii for Br and I and at least 2 Å for each metal. Elements past Kr have def2's scalar-relativistic core potentials, and there is no other relativity, no spin–orbit coupling and no counterpoise correction. The second continuum is C-PCM, with 1.2 times the van der Waals radii (1.32 Å for H, and at least 2.4 Å for metals) and no surface tensions. The values in a vacuum are on the same structures. There most ions with two or more negative charges don't bind their last electrons, which only the basis holds in. CCSD(T) is a composite estimate of its basis limit in a vacuum, with ωB97M-V's solvation energy added: Hartree–Fock in quadruple zeta, MP2's correlation extrapolated from triple and quadruple zeta (both by PySCF), and Psi4's DLPNO-CCSD(T) less its local MP2 in triple zeta, with its normal cut-offs, but for a tight one on pairs and looser ones on triples. The bases are jun-cc-pV(n+d)Z for H, B to F and Al to Cl, cc-pwCVnZ for the d block, and aug-cc-pwCVnZ less its highest diffuse shell for the heavier p block, with core potentials from Cu on. The d block's outer cores and the heavier p block's d shells are correlated, and other cores are frozen. On 14 small reactions of ours, the local approximation was 0.014 eV (0.6% of their mean size) from canonical CCSD(T) on average, and at most 0.04 eV (3%), and bound every complex a little too weakly.", "charges_and_bond_orders": "Charges, Wiberg's bond orders (both in intrinsic atomic orbitals) and frontier levels are ωB97M-V's in SMD. Atoms are numbered by their lines in that point's own structure, and angles are in degrees.", "free_energies": "A free energy adds to each method's energy the zero-point and thermal terms of a rigid rotor and harmonic oscillator, with Grimme's free-rotor entropy for soft modes, at 1 mol/L. Each state is the lowest arrangement that was found for it, with no symmetry number or entropy of conformers, so values are for one bond. Changes of conformer and of hydrogen bonds, the moves of protons away from an intermediate's centre or within the reactants' and products' complexes, and a metal's uptake of water are all taken to be fast.", "barriers_and_rates": "The barrier is the largest rise in free energy along the path, from the separate reactants, their complex, or any intermediate that is reached before that rise's top. B3LYP-D4, with estimated thermal terms, judges which minima off the path are so reached. But where such a minimum seemed deep enough to raise the barrier, and its way in lay within about 30 kJ/mol of that top, ωB97M-V at 25 °C settles it for all methods. Every method's barrier is along the path that is lowest by ωB97M-V, which needn't be its own lowest. Rates are Eyring's, with no tunnelling or recrossing. The continuum is that of pure water at 25 °C at every temperature, which is a rough stand-in for a hot or concentrated bath, and its own entropy is counted in the energy. Bringing molecules together costs a gas's entropy here, so a barrier from the separate reactants probably grows too fast with temperature, by roughly 15 kJ/mol in 100 K, and these rates give no reliable activation energy."}, "known_errors": "These calculations missed their check against measurements, in every method. On 31 measured rates of molecules in water, ωB97M-V's barriers are 13 kJ/mol (17%) off on average, which is over a hundredfold in rate. It orders 49 of 53 clearly different pairs of molecules' rates rightly, but its differences are about as far off as the measured ones are large. Against 19 etch rates of Si, Ge and their compounds, each taken as one site's barrier, it's 27 kJ/mol (30%) off, and orders only 16 of 21 clear pairs rightly, so it doesn't predict selectivities. Its 22 activation energies are 30 kJ/mol (51%) too low on average. No molecule tested an oxidation, fluoride's attack on Si, or any bond of Si or Ge but Si–O, and nothing tested HfO₂, ZrO₂, a low-k film or any III–V compound but AlN. For metals, ωB97M-V's barriers are 15 kJ/mol (29%) too low on average for eight exchanges on dissolved Al and Ga. Against nine etch rates of metals' oxides they are 44 (54%) too low, and order only 8 of 14 clear pairs rightly. Water's own path also runs in such a bath, so a barrier above water's doesn't mean that this etchant slows the step. In our own tests, three new searches in place of the one, with an earlier and less thorough way of following them up, moved 102 barriers by 4 kJ/mol (6%) on average, 13 of them by over 10, and by at most 26. Converging and vibrating the structures again in a triple-zeta basis on every atom moved 21 smaller cases' barriers by 1.2 kJ/mol (1.4%) on average, and by at most 4. The forces leave out the grid's response. Adding it, on a finer grid, moved 34 structures' free energies by 0.3 kJ/mol on average (0.4% of a typical barrier), and by at most 3.", "separate_reactants": {"about": "The zero of every level is the cluster alone at 1 mol/L, and the etchant together with its waters at 1 mol/L, each in the continuum. The cluster's form has OH(In) and OH(In)(In) in place of the named form's O(In)(In) and OH₂(In), since none was found that is clearly lower by ωB97M-V. Its metal has taken up no more water there, so the other levels include any that it then binds.", "cluster": {"centre": "In6", "centre's_charge": 1.66, "centre's_neighbours": [{"atoms": "In6–O5", "group": "OH(In), which leaves", "length_ang": 2.16, "bond_order": 0.38, "charge": -0.91, "hydrogen_bonds_accepted": 0}, {"atoms": "In6–O7", "group": "OH", "length_ang": 2.063, "bond_order": 0.56, "charge": -0.96, "hydrogen_bonds_accepted": 1, "angle_from_the_leaving_atom": 94}, {"atoms": "In6–O8", "group": "OH", "length_ang": 2.091, "bond_order": 0.5, "charge": -0.92, "hydrogen_bonds_accepted": 1, "angle_from_the_leaving_atom": 99}, {"atoms": "In6–O9", "group": "OH", "length_ang": 2.041, "bond_order": 0.64, "charge": -0.98, "hydrogen_bonds_accepted": 0, "angle_from_the_leaving_atom": 112}], "highest_filled_eV": -10.6, "lowest_empty_eV": -0.136}, "etchant_with_its_waters": {"molecules": "NH₃ + 4 H₂O", "highest_filled_eV": -10.638, "imaginary_modes_counted_as_real_per_cm": ["34i"]}}, "mechanism": "hydrolysis, in which the metal's uptake of water isn't counted as a step of its own", "lowest_path_found": [{"point": "the reactants' complex", "molecules": "In₂H₁₃O₁₀⁻ + NH₄⁺ + H₂O", "free_energy_at_25_C_kJ_per_mol": {"ωB97M-V": -52.4, "PBE0-D3(BJ)": -43.9, "r²SCAN-D4": -71.9, "LC-ωPBE-D3(BJ)": -48.8, "ωB97M-V in C-PCM": -79.5}, "energy_without_thermal_terms_by_ωB97M-V_kJ_per_mol": -129.2, "centre": "In6", "centre's_charge": 1.54, "centre's_neighbours": [{"atoms": "In6–O5", "group": "OH(In), which leaves", "length_ang": 2.207, "bond_order": 0.34, "charge": -0.91, "hydrogen_bonds_accepted": 0}, {"atoms": "In6–O7", "group": "OH", "length_ang": 2.133, "bond_order": 0.44, "charge": -0.93, "hydrogen_bonds_accepted": 1, "angle_from_the_leaving_atom": 85}, {"atoms": "In6–O8", "group": "OH₂", "length_ang": 2.301, "bond_order": 0.27, "charge": -0.76, "hydrogen_bonds_accepted": 0, "angle_from_the_leaving_atom": 95}, {"atoms": "In6–O10", "group": "OH₂", "length_ang": 2.345, "bond_order": 0.24, "charge": -0.75, "hydrogen_bonds_accepted": 0, "angle_from_the_leaving_atom": 85}, {"atoms": "In6–O13", "group": "OH", "length_ang": 2.127, "bond_order": 0.46, "charge": -0.96, "hydrogen_bonds_accepted": 1, "angle_from_the_leaving_atom": 85}, {"atoms": "In6–O14", "group": "OH", "length_ang": 2.144, "bond_order": 0.46, "charge": -0.95, "hydrogen_bonds_accepted": 1, "angle_from_the_leaving_atom": 174}]}, {"point": "saddle 1", "what": "Between the two ends of its descents, In6–O5 breaks.", "unstable_mode_per_cm": "111i", "that_mode_mostly_changes": ["O5–In6"], "free_energy_at_25_C_kJ_per_mol": {"ωB97M-V": -18.7, "PBE0-D3(BJ)": -14.4, "r²SCAN-D4": -37.4, "LC-ωPBE-D3(BJ)": -17.4, "ωB97M-V in C-PCM": -44.5}, "energy_without_thermal_terms_by_ωB97M-V_kJ_per_mol": -93.9, "note": "By ωB97M-V, with the thermal terms, it lies under a neighbouring minimum, and so is no barrier from that side.", "centre": "In6", "centre's_charge": 1.57, "centre's_neighbours": [{"atoms": "In6–O5", "group": "OH(In), which leaves", "length_ang": 2.967, "bond_order": 0.08, "charge": -0.92, "hydrogen_bonds_accepted": 1}, {"atoms": "In6–O7", "group": "OH", "length_ang": 2.092, "bond_order": 0.5, "charge": -0.92, "hydrogen_bonds_accepted": 1, "angle_from_the_leaving_atom": 79}, {"atoms": "In6–O8", "group": "OH", "length_ang": 2.086, "bond_order": 0.49, "charge": -0.93, "hydrogen_bonds_accepted": 2, "angle_from_the_leaving_atom": 64}, {"atoms": "In6–O10", "group": "OH₂", "length_ang": 2.32, "bond_order": 0.26, "charge": -0.75, "hydrogen_bonds_accepted": 0, "angle_from_the_leaving_atom": 81}, {"atoms": "In6–O12", "group": "OH₂", "length_ang": 2.258, "bond_order": 0.29, "charge": -0.77, "hydrogen_bonds_accepted": 0, "angle_from_the_leaving_atom": 92}, {"atoms": "In6–O13", "group": "OH", "length_ang": 2.084, "bond_order": 0.56, "charge": -1.02, "hydrogen_bonds_accepted": 0, "angle_from_the_leaving_atom": 169}], "other_imaginary_modes_counted_as_real_per_cm": ["44i"]}, {"point": "the products' complex", "molecules": "InH₇O₅ + InH₆O₅⁻ + NH₄⁺ + H₂O", "free_energy_at_25_C_kJ_per_mol": {"ωB97M-V": -17.5, "PBE0-D3(BJ)": -18.1, "r²SCAN-D4": -39.4, "LC-ωPBE-D3(BJ)": -16.9, "ωB97M-V in C-PCM": -34.8}, "energy_without_thermal_terms_by_ωB97M-V_kJ_per_mol": -102.8, "centre": "In6", "centre's_charge": 1.57, "centre's_neighbours": [{"atoms": "In6–O5", "group": "OH(In), which leaves", "length_ang": 3.894, "bond_order": 0, "charge": -0.93, "hydrogen_bonds_accepted": 1}, {"atoms": "In6–O7", "group": "OH", "length_ang": 2.132, "bond_order": 0.42, "charge": -0.89, "hydrogen_bonds_accepted": 2}, {"atoms": "In6–O8", "group": "OH", "length_ang": 2.113, "bond_order": 0.47, "charge": -0.93, "hydrogen_bonds_accepted": 1}, {"atoms": "In6–O12", "group": "OH", "length_ang": 2.079, "bond_order": 0.57, "charge": -1.01, "hydrogen_bonds_accepted": 0}, {"atoms": "In6–O13", "group": "OH", "length_ang": 2.141, "bond_order": 0.46, "charge": -0.95, "hydrogen_bonds_accepted": 1}, {"atoms": "In6–O14", "group": "OH₂", "length_ang": 2.33, "bond_order": 0.25, "charge": -0.76, "hydrogen_bonds_accepted": 0}]}], "barrier": {"at_25_C_kJ_per_mol": {"ωB97M-V": 34.8, "PBE0-D3(BJ)": 29.5, "r²SCAN-D4": 34.5, "LC-ωPBE-D3(BJ)": 31.9, "ωB97M-V in C-PCM": 44.8}, "range_over_the_methods_kJ_per_mol": 15.3, "that_range_as_percent_of_ωB97M-V's_barrier": 44, "by_ωB97M-V_it_runs": "from the reactants' complex to the products' complex", "its_parts_by_ωB97M-V_kJ_per_mol": {"energy_in_a_vacuum": 48.5, "the_continuum": -22.1, "zero_point_energy": 5.7, "thermal_enthalpy": -2.3, "minus_T_times_entropy": 5.0}, "the_same_rise_by_the_structures'_B3LYP-D4_kJ_per_mol": 21.3}, "rates": [{"celsius": 25, "barrier_by_ωB97M-V_kJ_per_mol": 34.8, "log10_of_the_rate_per_second_with_1_mol_per_L_of_etchant": {"ωB97M-V": 6.7, "PBE0-D3(BJ)": 7.6, "r²SCAN-D4": 6.7, "LC-ωPBE-D3(BJ)": 7.2, "ωB97M-V in C-PCM": 4.9}}, {"celsius": 80, "barrier_by_ωB97M-V_kJ_per_mol": 35.8, "log10_of_the_rate_per_second_with_1_mol_per_L_of_etchant": {"ωB97M-V": 7.6, "PBE0-D3(BJ)": 8.4, "r²SCAN-D4": 7.7, "LC-ωPBE-D3(BJ)": 8.0, "ωB97M-V in C-PCM": 6.1}}], "net_reaction": {"about": "That bond's reaction with the neutral reagent, between separate molecules in the continuum with no explicit water, each at 1 mol/L but for water, which is pure. The form of [OH][In]([OH])(<-[OH2])[O][In]([OH])([OH])<-[OH2] that is used has OH(In) and OH(In)(In) in place of the named form's O(In)(In) and OH₂(In), since none was found that is clearly lower by ωB97M-V. Against eight measured equilibria, ωB97M-V's net reactions are 28 kJ/mol (109%) too favourable for the four in which HF replaces a borate's OH, and 6 (47%) off on average for the rest.", "smiles": "O + [OH][In]([OH])(<-[OH2])[O][In]([OH])([OH])<-[OH2] >> [OH][In]([OH])([OH])<-[OH2] + [OH][In]([OH])([OH])<-[OH2]", "free_energy_at_25_C_kJ_per_mol": {"ωB97M-V": 30.0, "PBE0-D3(BJ)": 34.8, "r²SCAN-D4": 37.1, "LC-ωPBE-D3(BJ)": 31.7, "CCSD(T)": 29.2, "ωB97M-V in C-PCM": 39.4}, "energy_without_thermal_terms_by_ωB97M-V_kJ_per_mol": 70.7}, "starts_in_the_search": 11972, "doubts": ["Some of these results are doubtful; see the notes after them."], "series": ["M(OH)₂(H₂O)–OM(OH)₂(H₂O), in which what changes is the element M", "In(OH)₂(H₂O) bound to a metal through O, in which what changes is the group that leaves", "In(OH)₂(H₂O)–OIn(OH)₂(H₂O) with each etchant"], "structures_ang": {"the separate cluster": ["O 0.322 1.838 3.271", "In 0.537 1.237 1.348", "O 1.541 2.060 -0.217", "O 1.267 -0.824 1.585", "O -1.245 0.577 0.370", "In -0.916 -0.709 -1.333", "O 0.227 0.681 -2.341", "O 0.391 -2.078 -0.445", "O -2.656 -1.521 -2.023", "H 0.375 2.805 3.319", "H 1.168 1.620 -1.017", "H 0.954 -1.406 0.780", "H 2.234 -0.898 1.639", "H 0.788 0.245 -3.000", "H -0.058 -2.907 -0.220", "H -1.901 0.219 0.989", "H -3.028 -0.939 -2.705"], "the reactants' complex": ["O 1.383 0.214 -3.177", "In 0.840 -1.484 -1.998", "O 2.086 -2.934 -2.810", "O 0.293 -3.108 -0.458", "O 1.293 -0.338 -0.250", "In -0.284 0.265 1.172", "O -0.427 -1.819 1.609", "O -2.017 0.000 -0.319", "O -1.232 -1.340 -2.367", "O 1.473 0.414 2.718", "N -0.169 2.227 -2.219", "O -0.047 1.338 4.723", "O 0.095 2.239 0.477", "O -1.640 0.918 2.698", "H 1.233 0.036 -4.117", "H 2.613 -2.527 -3.515", "H 1.060 -3.648 -0.214", "H -1.325 -2.043 1.891", "H -0.016 -2.631 0.410", "H -2.369 0.849 -0.628", "H -1.747 -0.524 -1.159", "H -1.645 -2.214 -2.312", "H 1.071 0.769 3.559", "H 2.142 1.063 2.449", "H 0.439 1.450 -2.629", "H -0.077 2.258 -1.154", "H 0.109 3.128 -2.618", "H 1.783 0.454 -0.515", "H -0.205 0.685 5.421", "H -0.513 2.859 0.906", "H -2.291 0.221 2.871", "H -0.762 1.170 4.024", "H -1.147 2.052 -2.467"], "saddle 1": ["O -1.924 1.533 1.342", "In 0.362 1.342 1.709", "O 2.507 1.196 1.815", "O -0.075 2.072 3.607", "O -0.043 -0.660 1.254", "In -0.802 -0.777 -1.612", "O -2.463 0.202 -0.800", "O 1.120 -1.448 -1.156", "O 0.522 2.644 0.045", "O -1.673 -2.812 -0.919", "N 3.130 0.322 -0.659", "O 0.104 1.250 -2.024", "O -1.128 -1.217 -3.623", "O -1.958 -2.350 1.664", "H -2.213 2.448 1.206", "H 2.767 0.564 2.501", "H 0.758 2.210 4.082", "H -3.136 -0.456 -0.569", "H -2.164 1.027 0.487", "H 1.232 -2.386 -1.369", "H 1.426 2.988 -0.007", "H 0.279 1.840 -1.184", "H -2.526 -2.997 -1.345", "H -1.861 -2.754 0.066", "H 2.943 0.663 0.342", "H 2.404 -0.403 -0.915", "H 4.068 -0.083 -0.725", "H 0.651 -1.051 0.690", "H -0.473 1.772 -2.603", "H -2.060 -1.067 -3.841", "H -1.199 -1.682 1.591", "H -1.642 -3.044 2.261", "H 3.067 1.112 -1.308"], "the products' complex": ["O -0.262 1.839 0.454", "In 1.057 0.672 1.798", "O 2.419 1.914 2.744", "O -0.551 0.541 3.193", "O 1.132 -1.426 1.673", "In -0.273 -0.991 -1.933", "O -1.696 0.061 -0.742", "O 1.813 -1.181 -1.658", "O 2.467 0.644 0.024", "O 1.272 2.469 -1.679", "N -2.427 -0.790 1.764", "O -1.185 -2.442 -3.109", "O 0.125 0.683 -3.207", "O -0.399 -2.458 -0.127", "H 0.262 2.235 -0.291", "H 2.070 2.157 3.615", "H -0.852 1.427 3.448", "H -2.348 0.497 -1.311", "H -0.889 1.179 -0.014", "H 2.004 -2.047 -1.268", "H 2.239 -0.130 -0.613", "H 2.295 1.435 -0.534", "H 1.383 3.315 -2.136", "H 0.834 1.827 -2.334", "H -3.389 -0.556 2.024", "H -2.243 -0.518 0.761", "H -2.289 -1.799 1.873", "H 0.843 -1.786 2.525", "H -1.159 -2.164 -4.037", "H -0.710 1.048 -3.534", "H -0.016 -3.319 -0.358", "H 0.207 -2.076 0.606", "H -1.736 -0.261 2.387"]}, "notes_on_the_results": {"doubts": ["The highest point of the climb is the products' complex, and no saddle, so the barrier is only a rough one."]}, "run_times": ["search by a learned potential (OrbMol-v2) plus a model of solvation (33 atoms): 980 s on 32 vCPUs (AMD EPYC).", "convergence of saddles, with the descents to their ends, by B3LYP-D4 in C-PCM water, in PySCF, 2 runs (33 atoms): 1,111 to 1,204 s each on 16 vCPUs (Intel Xeon).", "relaxation of the lowest candidates by B3LYP-D4 in C-PCM water, in PySCF, 4 runs (33 atoms): 519 to 715 s each on 16 vCPUs (AMD EPYC, Intel Xeon).", "search by a learned potential (OrbMol-v2) plus a model of solvation, 7 runs (16 to 33 atoms): 74 to 859 s each on 16 vCPUs (AMD EPYC, Intel Xeon).", "vibrations by B3LYP-D4 in C-PCM water, in PySCF, 5 runs (33 atoms): 1,319 to 1,683 s each on 32 vCPUs (AMD EPYC, Intel Xeon).", "def2-TZVPD single points in PySCF, in four functionals in SMD water, and in ωB97M-V also in C-PCM and a vacuum, 6 runs (33 atoms): 1,022 to 1,863 s each on 8 vCPUs (AMD EPYC, Intel Xeon).", "relaxation of the lowest candidates by B3LYP-D4 in C-PCM water, in PySCF, 2 runs (17 atoms): 216 to 218 s each on 8 vCPUs (AMD EPYC, Intel Xeon).", "vibrations by B3LYP-D4 in C-PCM water, in PySCF, 2 runs (17 atoms): 328 to 355 s each on 16 vCPUs (AMD EPYC).", "def2-TZVPD single points in PySCF, in four functionals in SMD water, and in ωB97M-V also in C-PCM and a vacuum, 6 runs (3 to 17 atoms): 18 to 475 s each on 4 vCPUs (AMD EPYC).", "relaxation of the lowest candidates by B3LYP-D4 in C-PCM water, in PySCF, 7 runs (3 to 16 atoms): 17 to 155 s each on 4 vCPUs (AMD EPYC, Intel Xeon).", "vibrations by B3LYP-D4 in C-PCM water, in PySCF, 4 runs (3 to 16 atoms): 7 to 268 s each on 4 vCPUs (AMD EPYC).", "search by a learned potential (OrbMol-v2) plus a model of solvation, 2 runs (3 to 10 atoms): 10 to 211 s each on 4 vCPUs (AMD EPYC)."]}